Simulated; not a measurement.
{"formula": "BAs", "space_group": "F-43m", "property": "the electronic and static permittivities, Born charges and optical vibrations at Γ", "method": {"name": "the dielectric response, starting from the crystal as relaxed in r²SCAN+D3", "program": "our DFT code", "run_in": "r²SCAN+D3", "as_run": ["Our DFT code calculated the response to a field and the vibrations at Γ by perturbation theory in r²SCAN+D3, for the relaxed crystal. The k-mesh may be coarse for the vibrations. It wasn't refined further, since a small error in their forces would change the static permittivity by under 4%."], "by_quantity": ["birefringence: r²SCAN+D3, of the electrons alone, at long wavelengths; in size", "refractive index: r²SCAN+D3, of the electrons alone, at long wavelengths"], "in_general": "Perturbation theory gives the electronic permittivity and, except in most magnets, the Born charges. Where it can't take the ground state's functional, another stands in. Harmonic vibrations give the ions' part. Against measurements, r²SCAN's electronic permittivity was typically 5% off (HSE06's 2%), at worst 31% high or 66% low, and the top frequency 3%. Across 120 crystals, r²SCAN's static permittivity was typically 4% off below 20, and 21% above. Our DFT code gives the electrons' response and force constants. A repeat uses VASP. Our own scripts take slopes where runs give only forces or Berry phases, impose symmetry and sum rules, find the modes, and apply Gonze and Lee's formulas."}, "caution": "Some of these results are doubtful; see the notes after them.", "values": {"electronic_permittivity": 9.27, "static_permittivity": 9.3, "refractive_index": 3.045, "birefringence": 0, "lowest_optical_vibration_at_Γ_in_cm⁻¹": 707, "highest_vibration_at_Γ_without_the_longitudinal_shift_in_cm⁻¹": 707, "highest_vibration_at_Γ_with_the_longitudinal_shift_in_cm⁻¹": 709}, "structure": {"cell": {"a": 4.764}, "sites": [["B", "4a", 0, 0, 0], ["As", "4c", 0.25, 0.25, 0.25]], "relaxed_in": "r²SCAN+D3", "starting_structure": "a measured one from the Crystallography Open Database"}, "notes_on_the_results": {"notes": ["Our DFT code calculated the response to a field and the vibrations at Γ by perturbation theory in r²SCAN+D3, for the relaxed crystal. The k-mesh may be coarse for the vibrations. It wasn't refined further, since a small error in their forces would change the static permittivity by under 4%.", "Electronic permittivity ε∞, with the ions held: 9.27. Well below the gap and above the vibrations, the mean gives a refractive index of 3.045.", "Born charges in e, as means over directions: B −0.41, As +0.41.", "Static permittivity, with the ions free and the cell held: 9.34. The ions' part comes from the vibration at 707 cm⁻¹, whose kinetic energy is 87% B and 13% As.", "Optical vibrations at Γ, without the longitudinal shift, in cm⁻¹: 707* (×3). Those marked * are infrared-active. With the field that a long polar wave brings, the highest frequency in any direction is 709 cm⁻¹."]}, "run_times": {"this_calculation": ["Our DFT code, r²SCAN+D3 DFPT Γ-point phonons, permittivity and Born charges with their ground state (2 atoms, 7×7×7 k-mesh, 8×8×8 k-mesh for the field's response in a reduced basis): 18 s on 4 vCPUs (Intel Xeon)."]}}